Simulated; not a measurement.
{"formula": "Eu(CO3)F", "space_group": "C2", "property": "electric field gradients and quadrupole couplings", "method": {"name": "r²SCAN", "program": "dft", "known_error": "In our tests on 74 crystals, none a known magnet or with a U, 83 quadrupole couplings lay typically 10% from the measured ones, but small ones can be far off, and in four salts with nearly degenerate d orbitals Fe's Mössbauer splittings were mostly 1.6 to 3 times too large."}, "notes": ["The gradients are for atoms at rest. Vzz is the tensor's principal value of largest size. A coupling is the size of eQVzz/h, for the isotope's tabulated quadrupole moment Q (Stone, IAEA, INDC(NDS)-0833, 2021). A site's number counts its element's sites in the structure's order.", "Spin–orbit coupling is left out, which can move the gradients at and beside Eu. In our tests it moved some heavy elements' by next to nothing, and Bi's in Bi₂Se₃ by over half.", "The gradients are those of the magnetic state, whose order, uneven filling of the orbitals or slight distortion can give a site a gradient or an asymmetry that the structure's symmetry forbids. Where it makes a site's atoms differ, the largest is given. An NQR line leaves out the hyperfine field of that order, which would split it.", "The remaining notes are on the crystal's structure and ground state.", "r²SCAN puts Eu's filled 4f levels too high, which narrows the gap of a compound of divalent Eu or closes it, and its volume can be 5% too small. It also binds trivalent Eu too weakly, by about 0.6 eV for each Eu atom beyond its usual error, in our test against measurement.", "Beside the open 4f shell of trivalent Ce, Eu or Yb, the gap in r²SCAN usually opens at the 4f levels, and was 4 to 8 times too narrow in our tests on five oxides.", "r²SCAN can choose the wrong magnetic order, or give one to a crystal that really has none."], "caution": "Some of these results are doubtful; see the notes after them.", "structure": {"cell": {"a": 15.547, "b": 7.04, "c": 9.681, "beta": 128.35}, "sites": [["Eu", "4c", 0.0001, 0, 0.2515], ["Eu", "4c", 0.1635, 0.5082, 0.4276], ["Eu", "4c", 0.1639, 0.5082, 0.9293], ["C", "2a", 0, 0.2711, 0], ["C", "2b", 0, 0.2651, 0.5], ["C", "4c", 0.1999, 0.8725, 0.6997], ["C", "4c", 0.2007, 0.8713, 0.2007], ["O", "2a", 0, 0.0878, 0], ["O", "2b", 0, 0.0819, 0.5], ["O", "4c", 0.0027, 0.3502, 0.3868], ["O", "4c", 0.0026, 0.3573, 0.8869], ["O", "4c", 0.1488, 0.8189, 0.5414], ["O", "4c", 0.1498, 0.8182, 0.0423], ["O", "4c", 0.1655, 0.8391, 0.2879], ["O", "4c", 0.1649, 0.8411, 0.7875], ["O", "4c", 0.2079, 0.4621, 0.72], ["O", "4c", 0.2087, 0.4629, 0.2214], ["F", "4c", 0.0004, 0.6706, 0.7488], ["F", "4c", 0.167, 0.1719, 0.4159], ["F", "4c", 0.1668, 0.1721, 0.9182]], "relaxed_in": "r²SCAN", "starting_structure": "a guess, made by putting other elements into another crystal's structure, and relaxing or resizing it with learned potentials"}, "values": {"sites": {"Eu1": {"Vzz_1e21_V_per_m2": null}, "Eu2": {"Vzz_1e21_V_per_m2": null}, "Eu3": {"Vzz_1e21_V_per_m2": null}, "C1": {"Vzz_1e21_V_per_m2": 3.15, "asymmetry": 0.06}, "C2": {"Vzz_1e21_V_per_m2": 3.11, "asymmetry": 0.09}, "C3": {"Vzz_1e21_V_per_m2": 3.14, "asymmetry": 0.07}, "C4": {"Vzz_1e21_V_per_m2": 3.13, "asymmetry": 0.07}, "O1": {"Vzz_1e21_V_per_m2": 9.82, "asymmetry": 0.47, "Vzz_axis": "along b (towards a neighbouring C)", "isotope": "17O", "quadrupole_coupling_size_MHz": 6.08, "highest_NQR_line_MHz": 1.75}, "O2": {"Vzz_1e21_V_per_m2": 9.53, "asymmetry": 0.37, "Vzz_axis": "along b (towards a neighbouring C)", "isotope": "17O", "quadrupole_coupling_size_MHz": 5.9, "highest_NQR_line_MHz": 1.73}, "O3": {"Vzz_1e21_V_per_m2": 10.7, "asymmetry": 0.77, "Vzz_axis": "towards a neighbouring C", "isotope": "17O", "quadrupole_coupling_size_MHz": 6.63, "highest_NQR_line_MHz": 1.82}, "O4": {"Vzz_1e21_V_per_m2": 11.2, "asymmetry": 0.92, "Vzz_axis": "towards a neighbouring C", "isotope": "17O", "quadrupole_coupling_size_MHz": 6.94, "highest_NQR_line_MHz": 1.86}, "O5": {"Vzz_1e21_V_per_m2": 11.2, "asymmetry": 1.0, "isotope": "17O", "quadrupole_coupling_size_MHz": 6.94, "highest_NQR_line_MHz": 1.84}, "O6": {"Vzz_1e21_V_per_m2": 11.2, "asymmetry": 0.97, "Vzz_axis": "towards a neighbouring C", "isotope": "17O", "quadrupole_coupling_size_MHz": 6.92, "highest_NQR_line_MHz": 1.84}, "O7": {"Vzz_1e21_V_per_m2": 10.8, "asymmetry": 0.67, "Vzz_axis": "towards a neighbouring C", "isotope": "17O", "quadrupole_coupling_size_MHz": 6.71, "highest_NQR_line_MHz": 1.87}, "O8": {"Vzz_1e21_V_per_m2": 10.8, "asymmetry": 0.7, "Vzz_axis": "towards a neighbouring C", "isotope": "17O", "quadrupole_coupling_size_MHz": 6.71, "highest_NQR_line_MHz": 1.86}, "O9": {"Vzz_1e21_V_per_m2": 9.85, "asymmetry": 0.46, "Vzz_axis": "towards a neighbouring C", "isotope": "17O", "quadrupole_coupling_size_MHz": 6.1, "highest_NQR_line_MHz": 1.76}, "O10": {"Vzz_1e21_V_per_m2": 9.81, "asymmetry": 0.49, "Vzz_axis": "towards a neighbouring C", "isotope": "17O", "quadrupole_coupling_size_MHz": 6.07, "highest_NQR_line_MHz": 1.75}, "F1": {"Vzz_1e21_V_per_m2": -4.63, "asymmetry": 0.06}, "F2": {"Vzz_1e21_V_per_m2": -3.07, "asymmetry": 0.02}, "F3": {"Vzz_1e21_V_per_m2": -3.08, "asymmetry": 0.04}}}, "ground_state": {"method": "r²SCAN", "program": "dft", "energy_above_hull_meV_per_atom": 0, "magnetic_order": "ferromagnetic", "kind_of_order_is_decided_in_this_method": false}, "notes_on_the_results": {"notes": ["In 10²¹ V/m², Vzz comes out as +5.01 (asymmetry 0.50) at Eu1, +3.8 (asymmetry 0.75) at Eu2 and +4.49 (asymmetry 0.54) at Eu3. That isn't given as a value, since the f shell isn't half full, and this calculation can't be relied on for which of its orbitals are filled.", "By Löwdin's projections, O4's p orbital along the axis of Vzz holds 1.42 electrons, and the two across it 1.70 each on average; O5's p orbital along the axis of Vzz holds 1.42 electrons, and the two across it 1.70 each on average; O6's p orbital along the axis of Vzz holds 1.42 electrons, and the two across it 1.70 each on average. These counts move charge from anions to cations, so they compare only between sites with like neighbours, and to about 0.03 electron. In our tests such counts followed large changes of a gradient, but not always those of about 10%.", "Where the asymmetry is near 1, Vzz's sign and axis say little.", "The remaining notes are on the crystal's structure and ground state.", "The crystal's relaxation began in space group P-62m with 18 atoms in the primitive cell, and didn't keep that symmetry.", "Its Eu has a moment of about 6 μB, which marks it as trivalent, or nearly so. The real trivalent ion has no moment in its ground state, since its orbital moment, which is left out here, cancels its spin. r²SCAN also puts its one empty majority-spin 4f level at or just above the Fermi level, which closes any real gap or makes it far too narrow."]}, "run_times": {"this_property": ["r²SCAN single point with electric field gradients (72 atoms, 48 k-points, spin-polarised): 20 min on 16 vCPUs (Intel Xeon).", "r²SCAN single point (72 atoms, 48 k-points, spin-polarised): 20 min on 16 vCPUs (Intel Xeon).", "Together these used 11 vCPU-hours."]}}